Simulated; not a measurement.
{"formula": "Ba2P2TeO9", "space_group": "P-1", "property": "point defect", "of": {"defect": "Ba vacancy", "site": ["Ba", "2i", 0.3673, 0.8052, 0.4173]}, "method": {"name": "HSE06 supercell at one k-point, with the atoms held where r²SCAN left them after a search in PBEsol, and corrected for its size", "program": "VASP 6.6.1, with our DFT code for the band gap and the permittivities, and pydefect 0.10.1 for the correction", "known_error": "This sort of defect wasn't checked systematically, but donors' levels deeper than 0.1 eV were 0.3 eV from measured ones on average, and anion vacancies' 0.5 eV; it binds localised holes less deeply than our study in r²SCAN, by up to 2 eV in the widest gaps."}, "notes": ["Only the nearest neighbours are listed, so longer bonds may be left out.", "The remaining notes are on the crystal's structure and ground state.", "The gap in r²SCAN is typically 20 to 30% too narrow, by our tests."], "caution": "Some of these results are doubtful; see the notes after them.", "structure": {"cell": {"a": 6.955, "b": 7.407, "c": 8.934, "alpha": 76.84, "beta": 80.1, "gamma": 75.66}, "sites": [["Ba", "2i", 0.1027, 0.3834, 0.2434], ["Ba", "2i", 0.3673, 0.8052, 0.4173], ["P", "2i", 0.1381, 0.1213, 0.6463], ["P", "2i", 0.3775, 0.5193, 0.8172], ["Te", "2i", 0.3525, 0.8883, 0.9555], ["O", "2i", 0.0366, 0.7083, 0.3494], ["O", "2i", 0.0687, 0.9352, 0.6745], ["O", "2i", 0.199, 0.5261, 0.94], ["O", "2i", 0.2767, 0.1104, 0.7763], ["O", "2i", 0.2799, 0.149, 0.4942], ["O", "2i", 0.3302, 0.5211, 0.6568], ["O", "2i", 0.3792, 0.0726, 0.0998], ["O", "2i", 0.4476, 0.6544, 0.1439], ["O", "2i", 0.4688, 0.6999, 0.8051]], "relaxed_in": "r²SCAN", "starting_structure": "a calculated one from the Materials Project"}, "values": {"host_band_gap_eV": 5.16, "stable_charges": [2, 0, -1, -2], "further_charges_may_be_stable": true, "transition_levels": [{"charges": "+2/0", "above_valence_band_eV": 0.83, "below_conduction_band_eV": 4.33}, {"charges": "0/-1", "above_valence_band_eV": 1.0, "below_conduction_band_eV": 4.16}, {"charges": "-1/-2", "above_valence_band_eV": 1.09, "below_conduction_band_eV": 4.07}]}, "ground_state": {"method": "r²SCAN", "program": "our DFT code", "energy_above_hull_meV_per_atom": 0, "magnetic_order": "none"}, "notes_on_the_results": {"notes": ["Charges from +2 to −2 were calculated, in a supercell of 84 atoms whose images lie 10.3 Å apart. There, at one mean-value k-point, away from Γ, VASP relaxed 54 defect structures with PBEsol, and then, with r²SCAN, the best at each charge that the defect held. A relaxation stops, often at its first step in the second functional, once it is predicted to gain under 4 meV more in the first or 8 meV in the second, and that gain is counted. One that runs out of steps may have up to 50 meV left. The size correction (after Kumagai and Oba) uses a static permittivity of 8.0 to 15.3 by axis. Of two sites it is on the one that is lowest at a charge of −2, by 0.48 eV in PBEsol. Its other charges were started only there, and on another site its levels may differ.", "VASP then ran HSE06 on four of the defect's structures and on the perfect cell, with the atoms held. Those are the states that were stable in r²SCAN or might become so. The valence-band top is the perfect cell's highest level, moved by r²SCAN's step from its k-point to the true top, and the gap of 5.2 eV is HSE06's by our DFT code. These values leave out spin–orbit coupling, which narrows the ground state's gap by 0.03 eV.", "A hybrid can put a charge's structures and spins in another order than r²SCAN does, and tends to favour bonds between anions. So any other one that r²SCAN had relaxed was to be repeated too, if by r²SCAN's differences of energy it would come within 0.2 eV of being stable in HSE06, within 0.5 eV at a charge that HSE06 hadn't yet run, or within 0.8 eV where it has more such bonds than r²SCAN's choice. That added three runs, at a charge of +2 and 0. By those, the charge of 0 comes out stable too. For the charge of +2, a state with one more such bond lies 0.06 eV below the first one that HSE06 ran, and takes its place. r²SCAN had put it 0.17 eV above its own choice.", "As the Fermi level rises through the gap, the defect's charge goes from +2 to 0, then −1, then −2. (+2/0) lies 0.83 eV above the valence-band top and 4.33 eV below the conduction-band bottom. It takes more than one electron at once, but there the charge +1 lies 0.04 eV higher, so near that a negative U isn't shown. (0/−1) lies 1.00 eV above the valence-band top and 4.16 eV below the conduction-band bottom. (−1/−2) lies 1.09 eV above the valence-band top and 4.07 eV below the conduction-band bottom.", "Counting from the valence-band top, the study from r²SCAN's energies, in the same gap, has (+2/−1) unsettled at 0.55 eV; (−1/−2) at 2.01 eV. That study's energy at a charge of −1 isn't plain r²SCAN's, whose self-interaction tends to spread a carrier. The trapped hole's energy is taken from its orbital, as calculated in the same structure without that carrier. Not all of that study's levels are settled.", "At a charge of −2, its 9 nearest O (at first 2.67 to 3.07 Å away) move by up to 0.3 Å outwards. At a charge of −1, with one unpaired electron and 89% of the atoms' spin on two O, its 9 nearest O (at first 2.67 to 3.07 Å away) move by up to 0.4 Å outwards. At a charge of 0, one O atom nearby moves 1.5 Å, and then has 1 O at 1.52 Å and 1 P at 1.66 Å, while one other O atom moves 1.1 Å towards the site. At a charge of +2, one O atom nearby moves 3.1 Å, into the empty site, and then has 2 O at 1.40 to 1.56 Å.", "At a charge of 0, HSE06 leaves a force of 1.3 eV/Å, net of any in the perfect cell, on an atom, so that state might gain up to some tenths of an eV by relaxing. With self-interaction taken out, the study in r²SCAN traps a hole 2.01 eV from the valence-band top, at a charge of −1. Methods can differ by half an eV or more on such a carrier, even on one structure.", "At a charge of +2 and 0 at least one starting structure didn't settle, or rearranged the whole cell, and is left out. At a charge of 0 or above, the vacancy's holes can bond the anions around it in many ways. So further starting structures brought those anions together, or moved one towards the empty site. The most promising new structures, if any, were also relaxed in r²SCAN, and count where it finds them clearly lower. A still lower one isn't ruled out.", "The charge −1 is stable by only 0.05 eV, which is within this method's error, so it may not be stable at all. HSE06 often makes so wide a gap too narrow, by a few tenths of an eV or, in the widest, by over 2 eV, so levels may lie further from one edge or both than is given, and one just inside the true gap may be missed."]}, "run_times": {"this_property": ["Our DFT code, r²SCAN single point (28 atoms, 24 k-points): 24 s on 4 vCPUs (AMD EPYC).", "Our DFT code, HSE06 single point with band energies (28 atoms, 18 k-points, bands at 3 k-points): 4.6 min on 16 vCPUs (AMD EPYC).", "Our DFT code, r²SCAN single point with band energies (28 atoms, 48 k-points, bands at 4 k-points): 13 s on 16 vCPUs (AMD EPYC).", "Our DFT code, r²SCAN DFPT Γ-point phonons, permittivity and Born charges with their ground state (28 atoms, 24 k-points, further k-points of its own for the field's response): 83 s on 16 vCPUs (AMD EPYC).", "pydefect, finite-size charge corrections, 46 runs: 2 to 8 s each on 4 vCPUs, summing to 2.4 min.", "Its runs, timed or not, include those on the perfect crystal, and the semilocal search for the defect's structures."]}}